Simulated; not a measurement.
{"formula": "VCr2Si6", "space_group": "C222", "property": "plasma frequency and Fermi velocity", "method": {"name": "r²SCAN", "program": "The DFT code and BoltzTraP2 26.3.1", "known_error": "In our tests on 28 metals, its plasma frequencies missed the measured ones by 13% in the median and were mostly too high, most of all in the magnets Fe and FeSn, at 1.7 and 2.6 times the measured."}, "notes": ["BoltzTraP2 interpolated the bands from 320 irreducible k-points. The sums over the Fermi surface are at 300 K, without spin–orbit coupling. The plasma frequency is Drude's, unscreened. All electrons are taken to have one mean free path λ, which isn't calculated. Correlations that make electrons heavier are left out.", "These are the figures of the magnetic order that is given, and can change much with that order.", "The remaining notes are on the crystal's structure and ground state.", "r²SCAN puts the magnetic metals Cr, Fe and Co too low in energy beside many of their compounds, so one that has been made can seem unstable, most of all where that element is among its competing phases."], "caution": "The crystal's structure or ground state is in some doubt; see the notes after the results.", "values": {"plasma_frequency_eV": 1.81, "rms_fermi_velocity_1e5_m_per_s": 2.54, "resistivity_times_mean_free_path_1e-16_ohm_m2": 43.9, "lowest_plasma_frequency_eV": 1.31, "highest_plasma_frequency_eV": 2.46, "resistivity_times_mean_free_path_along_best_axis_1e-16_ohm_m2": 28.8, "resistivity_times_mean_free_path_along_worst_axis_1e-16_ohm_m2": 62.8, "spin_polarisation_of_current_percent": -93}, "structure": {"cell": {"a": 4.445, "b": 7.657, "c": 6.301}, "sites": [["V", "2a", 0, 0, 0], ["Cr", "4k", 0.25, 0.25, 0.6635], ["Si", "4g", 0, 0.3349, 0], ["Si", "8l", 0.2461, 0.4175, 0.334]], "relaxed_in": "r²SCAN", "starting_structure": "a calculated one from the Materials Project"}, "ground_state": {"method": "r²SCAN", "program": "dft", "energy_above_hull_meV_per_atom": 25, "magnetic_order": "ferromagnetic", "kind_of_order_is_decided_in_this_method": false}, "notes_on_the_results": {"notes": ["The plasma frequency is 2.46 eV along c, 1.44 along b and 1.31 along a, with a root mean square of 1.81.", "The resistivity times λ is 28.8 × 10⁻¹⁶ Ω m² along c, 56.5 along b and 62.8 along a, with a harmonic mean of 43.9.", "The mean plasma frequency is 0.34 eV for the majority spin and 1.78 eV for the minority spin, which add in squares. In these sums the two spins have 0.02 and 0.21 states per eV and atom, with root-mean-square velocities of 1.46 and 2.64 × 10⁵ m/s. With one relaxation time, the current's spin polarisation is 93%, in favour of the minority spin.", "The remaining notes are on the crystal's structure and ground state.", "The magnetic order is undecided, since the lowest states are too close to rank with confidence. DFT often gives a metal weak moments that the real one lacks, so this one's may not be real."]}, "run_times": {"this_property": ["r²SCAN single point with band energies, 3 runs (9 atoms, 1,008 k-points, spin-polarised): from 18 s to 29 s (both of those: bands at 320 k-points) on 16 vCPUs (AMD EPYC), summing to 70 s.", "BoltzTraP2, band interpolation and Boltzmann transport, 2 runs (9 atoms, 6 bands): 6 s (136 irreducible k-points) and 6 s (320 irreducible k-points) on 4 vCPUs (AMD EPYC).", "Together these used 19 vCPU-minutes."]}}